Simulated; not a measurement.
{"formula": "MgGaMoO4", "space_group": "Imma", "property": "a calculation that gave no result", "of": {"calculation": "magnetocrystalline anisotropy", "settings": {"functional": "r2SCAN", "self-consistent": false}}, "method": {"name": "magnetocrystalline anisotropy, for the crystal as relaxed in r²SCAN+U (U = 2.7 eV on Mo)", "program": "dft"}, "notes": ["The remaining notes are on the crystal's structure and ground state.", "The gap in r²SCAN+U may be too narrow, but a U on Mo or W can also open a gap in a crystal that is really a metal.", "r²SCAN+U can choose the wrong magnetic order, or give one to a crystal that really has none."], "caution": "The crystal's structure or ground state is in some doubt; see the notes after the results.", "structure": {"cell": {"a": 5.904, "b": 6.056, "c": 8.593}, "sites": [["Mg", "4a", 0, 0, 0], ["Ga", "4e", 0, 0.25, 0.62], ["Mo", "4c", 0.25, 0.25, 0.25], ["O", "8h", 0, 0.004, 0.7541], ["O", "8i", 0.2413, 0.25, 0.0038]], "relaxed_in": "r²SCAN+U (U = 2.7 eV on Mo)", "starting_structure": "a calculated one from the Alexandria database"}, "ground_state": {"method": "r²SCAN+U", "program": "dft", "energy_above_hull_meV_per_atom": 0, "magnetic_order": "antiferromagnetic"}, "notes_on_the_results": {"notes": ["The anisotropy is not settled, since second variation couldn't be solved, and self-consistent runs alone aren't made for an order of so low a symmetry. The finest k-mesh has 32 points, with a smearing of 0.05 eV.", "The remaining notes are on the crystal's structure and ground state.", "A U works against bonds between atoms of Mo or W, and favours moments in their place. In this crystal, atoms of Mo or W have moments, and their polyhedra share edges or faces. Not all such neighbours really bond. But if these do, their moments, their couplings and the gap may be false, and a form with shorter bonds may be more stable. An oxide may also seem much more stable than it is: of 36 with such moments, the U lowered the energy above the hull in 28, and by over 100 meV per atom in 11."]}, "run_times": {"this_calculation": ["r²SCAN single point with force-theorem magnetic anisotropy, stopped by an error (28 atoms, 32 k-points, spin-polarised): 42 s on 16 vCPUs (AMD EPYC).", "r²SCAN single point (28 atoms, 32 k-points, spin-polarised): 19 s on 16 vCPUs (AMD EPYC).", "pymatgen, Ewald sums of magnetic dipoles: 1 s on 4 vCPUs (AMD EPYC).", "Together these used 16 vCPU-minutes."]}}